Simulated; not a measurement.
{"formula": "KSbF6", "space_group": "P4_2/mcm", "property": "band gap under pressure", "method": {"name": "r²SCAN, from cells of slightly less and more volume with the shape and atoms relaxed, at 0 K", "program": "dft", "known_error": "In our tests of r²SCAN on nine mostly stiff crystals without moments, the gap's dE/d ln V was on average 1.0 eV from the measured one and its dE/dP 7 meV per GPa, though a soft crystal's error per GPa can be many times that."}, "notes": ["The slopes leave out spin–orbit coupling, which can change them.", "The remaining notes are on the crystal's structure and ground state.", "The gap of a halide in r²SCAN is typically 25 to 35% too narrow, by our tests."], "caution": "Some of these results are doubtful; see the notes after them.", "values": {"gap_slope_with_pressure_meV_per_GPa": 36.0, "gap_slope_with_log_volume_eV": -0.78, "least_direct_gap_slope_with_log_volume_eV": -0.78, "hydrostatic_bulk_modulus_GPa": 21.7}, "structure": {"cell": {"a": 5.231, "c": 9.71}, "sites": [["K", "2b", 0, 0, 0.25], ["Sb", "2c", 0.5, 0.5, 0], ["F", "4i", 0.243, 0.243, 0], ["F", "8o", 0.3181, 0.3181, 0.3632]], "relaxed_in": "r²SCAN", "starting_structure": "a calculated one from the Materials Project"}, "ground_state": {"method": "r²SCAN", "program": "dft", "energy_above_hull_meV_per_atom": 0, "band_gap_eV": 6.24, "band_gap_with_spin_orbit_eV": 6.25, "magnetic_order": "none"}, "notes_on_the_results": {"notes": ["With 2% less and more volume (steps of 0.02 in ln V), and the shape and atoms relaxed, the pressure changes by +0.47 and −0.40 GPa, which is a bulk modulus of 21.7 GPa. Each 1% of volume changes a by 0.27% and c by 0.45%.", "The r²SCAN gap changes by +17 meV when squeezed and by −15 meV when stretched, so dE/d ln V is −0.78 eV and dE/dP is 36.0 meV per GPa.", "The gap stays direct, so the least direct gap has nearly the same slope.", "Its elastic constants didn't settle whether the structure is mechanically stable, and these results are for it with its symmetry kept.", "A slope of under 1 eV in the volume is within the method's error, so even its sign is unsure."]}, "run_times": {"this_property": ["r²SCAN relaxation in a fixed cell, 7 runs (16 atoms, 150 k-points): from 6 s (1 step) to 13 s (3 steps) on 16 vCPUs (AMD EPYC), summing to 66 s.", "r²SCAN single point with band energies, 3 runs (16 atoms, 36 k-points, bands at 15 k-points): 11 to 12 s each on 4 vCPUs (AMD EPYC), summing to 35 s.", "Together these used 20 vCPU-minutes."]}}